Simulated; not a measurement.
{"formula": "Sc4RuRh3", "space_group": "Pmmm", "property": "Bader charges", "method": {"name": "r²SCAN, with Bader's analysis of the density", "program": "our DFT code", "known_error": "In our tests on over 100 crystals, our DFT code's and VASP's mean charges of an element differed by 0.01 e in the median, and by about 0.3 e at most, in perchlorates, where our DFT code's match a calculation with all the electrons."}, "notes": ["A Bader charge is not an oxidation state: in a salt it's usually smaller, and in an alloy it also counts how the atoms share the space.", "Our own script averages the atoms' charges, and gives any maximum of the density on a bond between two like atoms of a non-metal or metalloid to those atoms.", "Electrons between the atoms, as in an electride, count as an atom's unless the density has a maximum there."], "structure": {"cell": {"a": 3.209, "b": 4.53, "c": 9.046}, "sites": [["Sc", "1a", 0, 0, 0], ["Sc", "1c", 0, 0, 0.5], ["Sc", "2r", 0, 0.5, 0.246], ["Ru", "1f", 0.5, 0.5, 0], ["Rh", "1h", 0.5, 0.5, 0.5], ["Rh", "2s", 0.5, 0, 0.2519]], "relaxed_in": "r²SCAN", "starting_structure": "a calculated one from the Alexandria database"}, "values": {"mean_charges_e": {"Sc": 1.55, "Ru": -1.55, "Rh": -1.55}, "mean_basin_volumes_Å3": {"Sc": 10.0, "Ru": 22.9, "Rh": 22.8}}, "ground_state": {"method": "r²SCAN", "program": "our DFT code", "energy_above_hull_meV_per_atom": 0, "magnetic_order": "none"}, "run_times": {"this_property": ["Our DFT code, r²SCAN single point with Bader charges (8 atoms, 640 k-points): 34 s on 4 vCPUs (AMD EPYC)."]}}